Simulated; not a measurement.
{"formula": "CsSmMnSe3", "space_group": "Cmcm", "property": "surface energy and band edges", "of": {"face": "(0 2 1)", "termination": "half a plane of Sm, with Se at 0.93 Å beneath it as cut"}, "method": {"name": "r²SCAN+rVV10 on a slab, with HSE06 for the band edges that are marked so", "program": "our DFT code", "known_error": "Magnets with a gap are untested, and on ten faces of other crystals ionisation energies were on average 0.8 eV too low in r²SCAN and 0.4 eV off in HSE06, and up to 1.7 and 1.1 too low."}, "notes": ["The slab was started in the crystal's magnetic order, and no other was tried at the face.", "The band edges are the crystal's own, and leave out the face's states in the gap.", "The moments are sizes, for each element's outermost atoms, however deep those lie. Each is within a sphere whose radius is about 0.4 of its atom's shortest bond, so a change in that bond at the face changes the value by that alone.", "The cut leaves half of one plane on each side, and a face that ends in a whole plane can have very different values.", "The cut breaks 10.4 Cs–Se (3.62 to 3.93 Å) and 5.2 Sm–Se (2.92 to 2.93 Å) bonds per nm², for the two new faces together.", "The slab's atoms weren't shaken in DFT, so any distortion that orders the orbitals at the face may have been missed. In our tests with a U on six faces whose ions have a choice of orbitals, shaking lowered two surface energies, by 12 and 23%.", "The band edges leave out the 4f levels of Sm, which may really lie in the gap and set the ionisation energy or the affinity.", "The slab is bare and stoichiometric. A learned potential (PET-OMat) chose its cut and starting positions, from which r²SCAN+rVV10 relaxed it, with its middle held. A reconstruction may have been missed.", "The remaining notes are on the crystal's structure and ground state.", "Sm is calculated as trivalent, with its 4f electrons held in the core, so their moment and levels are left out. Its PAW file is pslibrary's, regenerated with an added f projector that was set by agreement with VASP.", "Sm's empty 4f level may really lie below the conduction band, and narrow the gap.", "Without a U, the gap in r²SCAN+rVV10 of a compound with moments on an open d shell can be several times too narrow.", "r²SCAN+rVV10 can choose the wrong magnetic order, or give one to a crystal that really has none."], "caution": "Some of these results are doubtful; see the notes after them.", "values": {"surface_energy_J_per_m2": 0.66, "ionisation_energy_eV": 4.1, "electron_affinity_eV": 2.08, "ionisation_energy_hse06_eV": 4.54, "electron_affinity_hse06_eV": 1.67, "gap_at_face_eV": 1.83, "filled_surface_states_above_valence_top_eV": 0.19, "tensile_surface_stress_averaged_over_directions_N_per_m": 0.2, "outer_atoms_move_out_from_slab_middle_A": {"Sm": -0.38}, "moment_within_spheres_of_topmost_atoms_μB": {"Mn": 4.17}, "their_moment_within_spheres_in_the_crystal_μB": {"Mn": 4.14}}, "structure": {"cell": {"a": 4.231, "b": 15.733, "c": 11.189}, "sites": [["Cs", "4c", 0, 0.2606, 0.25], ["Sm", "4a", 0, 0, 0], ["Mn", "4c", 0, 0.5403, 0.25], ["Se", "4c", 0, 0.947, 0.25], ["Se", "8f", 0, 0.3786, 0.5593]], "relaxed_in": "r²SCAN+rVV10", "starting_structure": "a measured one from the Crystallography Open Database", "slab": {"atoms": 72, "thickness_A": 19.3, "surface_cell": {"a": 8.46, "b": 13.84, "gamma": 98.8}}}, "ground_state": {"method": "r²SCAN+rVV10", "program": "our DFT code", "energy_above_hull_meV_per_atom": 0, "magnetic_order_without_4f_moments": "antiferromagnetic"}, "notes_on_the_results": {"notes": ["Another cut of this face, which the learned potential puts about as low or lower, wasn't calculated to the end or failed a check."]}, "run_times": {"this_property": ["The learned potential PET-OMat, first guess at the structure, which DFT may not use (24 atoms): 12 s on 4 vCPUs (Intel Xeon).", "The learned potential PET-OMat, screening and relaxations of candidate slabs, 4 runs: from 93 s (at most 144 atoms, 1 face) to 4.8 min (at most 96 atoms, 13 faces) on 16 vCPUs, summing to 11 min.", "Our DFT code, r²SCAN+rVV10 relaxation in a fixed cell, 8 runs (spin-polarised, cell with vacuum): from 78 s (48 atoms, 4 k-points, 5 steps) to 4.2 min (120 atoms, 2 k-points, 4 steps) on 16 vCPUs, summing to 24 min.", "Our DFT code, r²SCAN+rVV10 single point (48 atoms, 6 k-points, spin-polarised, cell with vacuum): 5 s on one H100 GPU.", "Our DFT code, r²SCAN+rVV10 single point (24 atoms, 24 k-points, spin-polarised): 61 s on 4 vCPUs (Intel Xeon 6975P-C).", "Our DFT code, r²SCAN+rVV10 single point, 15 runs (spin-polarised): from 14 s (24 atoms, 24 k-points) to 11 min (72 atoms, 6 k-points, cell with vacuum) on 16 vCPUs, summing to 41 min.", "Our DFT code, r²SCAN+rVV10 single point (72 atoms, 28 k-points, spin-polarised, cell with vacuum): 21 min on 32 vCPUs (Intel Xeon).", "Our DFT code, r²SCAN+rVV10 single point with band energies, 5 runs (spin-polarised): from 13 s (24 atoms, 12 k-points, bands at 1 k-point) to 15 min (120 atoms, 6 k-points, bands at 11 k-points, cell with vacuum) on 16 vCPUs, summing to 29 min.", "Our DFT code, HSE06 single point with band energies (24 atoms, 12 k-points, bands at 3 k-points, spin-polarised): 6.6 min on 32 vCPUs (AMD EPYC).", "Our DFT code, HSE06 single point, unfinished, 2 runs (48 atoms, 4 k-points, spin-polarised, cell with vacuum): 5.0 h each on 32 vCPUs (Intel Xeon).", "Our DFT code, HSE06 single point, 2 runs (2 k-points, spin-polarised, cell with vacuum): 52 min (48 atoms) and 2.5 h (72 atoms) on 32 vCPUs (Intel Xeon).", "Together these used 471 vCPU-hours and 5 s of an H100.", "These runs were for 5 cuts of its faces together."]}}